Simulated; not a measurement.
{"formula": "MgZn2Ga", "space_group": "P4/mmm", "property": "plasma frequency and Fermi velocity", "method": {"name": "r²SCAN", "program": "The DFT code and BoltzTraP2 26.3.1", "known_error": "In our tests on 28 metals, its plasma frequencies missed the measured ones by 13% in the median and were mostly too high, most of all in the magnets Fe and FeSn, at 1.7 and 2.6 times the measured."}, "notes": ["BoltzTraP2 interpolated the bands from 1836 irreducible k-points. The sums over the Fermi surface are at 300 K, without spin–orbit coupling. The plasma frequency is Drude's, unscreened. All electrons are taken to have one mean free path λ, which isn't calculated. Correlations that make electrons heavier are left out."], "values": {"plasma_frequency_eV": 9.95, "rms_fermi_velocity_1e5_m_per_s": 14.4, "resistivity_times_mean_free_path_1e-16_ohm_m2": 7.39, "lowest_plasma_frequency_eV": 9.77, "highest_plasma_frequency_eV": 10.29, "resistivity_times_mean_free_path_along_best_axis_1e-16_ohm_m2": 6.9, "resistivity_times_mean_free_path_along_worst_axis_1e-16_ohm_m2": 7.65}, "structure": {"cell": {"a": 4.025, "c": 4.009}, "sites": [["Mg", "1a", 0, 0, 0], ["Zn", "2e", 0, 0.5, 0.5], ["Ga", "1c", 0.5, 0.5, 0]], "relaxed_in": "r²SCAN", "starting_structure": "a calculated one from the Alexandria database"}, "ground_state": {"method": "r²SCAN", "program": "dft", "energy_above_hull_meV_per_atom": 82, "magnetic_order": "none"}, "notes_on_the_results": {"notes": ["The plasma frequency is 9.77 eV in the ab plane and 10.29 along c, with a root mean square of 9.95. On their own k-mesh, these sums have 0.29 states per eV and atom at the Fermi level.", "The resistivity times λ is 7.65 × 10⁻¹⁶ Ω m² in the ab plane and 6.90 along c, with a harmonic mean of 7.39.", "The remaining notes are on the crystal's structure and ground state.", "Another structure of this formula, one from Alexandria in space group Cmcm, lies 50 meV per atom below the crystal."]}, "run_times": {"this_property": ["r²SCAN single point with band energies, 6 runs (4 atoms, 686 k-points): from 7 s (bands at 115 k-points) to 14 s (bands at 693 k-points) on 4 vCPUs (AMD EPYC), summing to 68 s.", "r²SCAN single point with band energies (4 atoms, 686 k-points, bands at 1,836 k-points): 9 s on 16 vCPUs (AMD EPYC).", "BoltzTraP2, band interpolation and Boltzmann transport, 4 runs (4 atoms, 5 bands): from 9 s (115 irreducible k-points) to 26 s (1,836 irreducible k-points) on 4 vCPUs (AMD EPYC), summing to 58 s.", "Together these used 11 vCPU-minutes."]}}